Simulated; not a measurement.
{"guest": "Sn", "face": "W(100)", "about": "Sn in place of W, from the face inwards. That bears on whether it gathers at the face of a growing film of W, or is buried in it.", "method": "Plane-wave PAW DFT in VASP 6.6.1, with its usual datasets at 450 eV. rev-vdW-DF2 made the structures, from the proposals of the learned potential PET-MAD. RPBE, BEEF-vdW and r²SCAN+rVV10 are single points on those, with all lengths scaled to each one's own lattice. The face is an ideal one, in a small cell with no other defect, and energies are electronic unless they say otherwise. The slab is W56, 9.4 Å thick with its lowest 16 atoms held, in a cell of 0.81 nm² by 23 Å. Its k-mesh is 3×3 for structures and 4×4 shifted for energies, which are extrapolated from a Gaussian smearing of 0.2 eV, and have a dipole correction. The slab's runs have no spin, and each state was tested for a magnet from one start in rev-vdW-DF2. Against rev-vdW-DF2's, lengths are +0.8% in RPBE, +0.5% in BEEF-vdW, -0.1% in r²SCAN+rVV10. The guest is counted from solid α-Sn, and the atom that it replaces from solid W.", "search": "One W atom was replaced in each of 4 of its planes. At each site, PET-MAD relaxed 32 starts up to 1.5 Å off the site, and DFT the lowest one or two that stayed within 2.4 Å of it and left the other atoms on theirs. Any structure in which whole planes of the film had slid was set aside, even if lower, since these values are for the unfaulted film. The guest may be lower between the atoms, on top of the face, or where a neighbour has filled the site, none of which is sought here, and nor is any barrier.", "known_errors": ["Our check against measurements, mostly quoted ones, had only lone atoms in pure metals, with no halogen and only two on a lattice site. It added the interstitials' zero-point energies. For the deepest H's energy against the enthalpy of solution in the bulk, in 14 cases (H), rev-vdW-DF2 was off by a mean 0.11 eV (24% of their mean size), and by 21% in the changes between them, which met our mark. The first figure is 42% in RPBE, 52% in BEEF-vdW and 23% in r²SCAN+rVV10. For the face's state against the deepest, beside the enthalpy of segregation, in 15 cases (C, S, Si and H), rev-vdW-DF2 was off by a mean 0.29 eV (23% of their mean size), and by 56% in the changes between them, which missed our mark. The first figure is 25% in RPBE, 25% in BEEF-vdW and 30% in r²SCAN+rVV10. Those on a lattice site were off by 0.70 eV (50%) and 0.75 eV (79%), against measurements that we had marked beforehand as weak.", "In random samples, the differences between a case's states and tops moved by a mean 0.01 eV (1% of their mean size) and at most 0.10 eV, in 174 cases, with two more k-points each way in rev-vdW-DF2. Lone atoms' formation energies then moved by a mean 0.01 eV (1% of their mean size) and at most 0.14 eV, in 171 cases. The Bader charges' grid wasn't tested.", "Our DFT code, a second code with its own datasets, differed on the energies between states and tops by a mean 0.02 eV (1% of their mean size) and at most 0.14 eV, in 122 cases, and in r²SCAN+rVV10 by a mean 0.02 eV (1% of their mean size) and at most 0.15 eV, in 122 cases. It didn't repeat the formation energies.", "On lattice sites, a larger slab moved those differences in rev-vdW-DF2 by a mean 0.11 eV (13% of their mean size) and at most 0.53 eV, in 18 cases, and the formation energies by a mean 0.09 eV (5% of their mean size) and at most 0.59 eV, in 20 cases.", "Between the atoms, a larger slab moved those differences in rev-vdW-DF2 by a mean 0.08 eV (4% of their mean size) and at most 0.37 eV, in 9 cases, and the formation energies by a mean 0.05 eV (4% of their mean size) and at most 0.20 eV, in 9 cases.", "With three times the starts, on the same potential, 1 of 119 states and 1 of 15 tops were new or over 0.05 eV lower."], "sites": [{"site_under_the_outermost_atoms_Å": 0.0, "the_guest_lies": "in the site", "formation_energy_eV": {"rev-vdW-DF2": -1.94, "RPBE": -1.74, "BEEF-vdW": -1.86, "r²SCAN+rVV10": -1.98, "range": "0.24 eV, 13% of their mean size", "signs": "agree"}, "energy_over_that_at_4.6_Å_eV": {"rev-vdW-DF2": -4.08, "RPBE": -4.01, "BEEF-vdW": -4.1, "r²SCAN+rVV10": -4.11, "range": "0.10 eV, 2% of their mean size", "signs": "agree"}, "in_rev-vdW-DF2": {"move_off_the_site_Å": 0.56, "height_over_the_clean_face's_outermost_atoms_Å": 0.5, "nearest_neighbours_Å": {"W": [2.98, 2.99, 2.99, 3.0, 3.19, 3.19, 3.39, 3.4, 3.54]}, "bader_charge_e": -0.02, "largest_move_of_a_film_atom_Å": 0.27, "it_and_its_neighbours_Å": "Sn 0.00 0.00 0.50; W 2.22 0.00 -1.49; W -0.01 2.26 -1.45; W -0.01 -2.27 -1.45; W -2.27 0.00 -1.46; W -2.22 2.23 -0.06; W -2.22 -2.23 -0.06; W 2.47 2.27 -0.01; W 2.47 -2.27 -0.01; W -0.02 0.00 -3.04"}}, {"site_under_the_outermost_atoms_Å": 1.5, "the_guest_lies": "in the site", "formation_energy_eV": {"rev-vdW-DF2": 1.39, "RPBE": 1.54, "BEEF-vdW": 1.49, "r²SCAN+rVV10": 1.42, "range": "0.15 eV, 10% of their mean size", "signs": "agree"}, "energy_over_that_at_4.6_Å_eV": {"rev-vdW-DF2": -0.75, "RPBE": -0.73, "BEEF-vdW": -0.75, "r²SCAN+rVV10": -0.7, "range": "0.05 eV, 7% of their mean size", "signs": "agree"}, "in_rev-vdW-DF2": {"move_off_the_site_Å": 0.56, "height_over_the_clean_face's_outermost_atoms_Å": -0.92, "nearest_neighbours_Å": {"W": [2.94, 2.94, 2.94, 2.94, 3.1, 3.1, 3.1, 3.1, 3.17, 3.17, 3.17, 3.18]}, "bader_charge_e": -0.12, "largest_move_of_a_film_atom_Å": 0.77, "it_and_its_neighbours_Å": "Sn 0.00 0.00 -0.92; W -2.75 -0.01 0.12; W 0.00 2.75 0.13; W -0.01 -2.75 0.12; W 2.75 0.00 0.13; W 0.00 2.22 -3.08; W 2.22 0.00 -3.08; W -2.22 0.00 -3.08; W 0.00 -2.22 -3.08; W -2.21 2.21 -1.43; W 2.21 -2.21 -1.43; W 2.21 2.21 -1.43; W -2.22 -2.22 -1.43"}}, {"site_under_the_outermost_atoms_Å": 3.1, "the_guest_lies": "in the site", "formation_energy_eV": {"rev-vdW-DF2": 1.71, "RPBE": 1.83, "BEEF-vdW": 1.8, "r²SCAN+rVV10": 1.68, "range": "0.15 eV, 9% of their mean size", "signs": "agree"}, "energy_over_that_at_4.6_Å_eV": {"rev-vdW-DF2": -0.44, "RPBE": -0.43, "BEEF-vdW": -0.44, "r²SCAN+rVV10": -0.44, "range": "0.01 eV, 2% of their mean size", "signs": "agree"}, "in_rev-vdW-DF2": {"move_off_the_site_Å": 0.01, "height_over_the_clean_face's_outermost_atoms_Å": -3.07, "nearest_neighbours_Å": {"W": [2.78, 2.79, 2.79, 2.81, 2.82, 2.82, 2.82, 2.85, 3.08, 3.14, 3.14, 3.15, 3.21, 3.21]}, "bader_charge_e": 0.05, "largest_move_of_a_film_atom_Å": 0.09, "it_and_its_neighbours_Å": "Sn 0.00 0.00 -3.07; W 2.27 0.00 -4.67; W -0.03 2.29 -4.67; W -0.03 -2.29 -4.67; W -2.31 0.00 -4.67; W -2.28 0.00 -1.41; W -0.06 2.29 -1.41; W -0.06 -2.29 -1.41; W 2.32 0.00 -1.41; W 0.22 0.00 0.00; W 2.20 2.24 -3.06; W 2.20 -2.24 -3.06; W -0.03 0.00 -6.22; W -2.29 2.25 -3.06; W -2.29 -2.25 -3.06"}}, {"site_under_the_outermost_atoms_Å": 4.6, "the_guest_lies": "in the site", "formation_energy_eV": {"rev-vdW-DF2": 2.14, "RPBE": 2.27, "BEEF-vdW": 2.24, "r²SCAN+rVV10": 2.12, "range": "0.15 eV, 7% of their mean size", "signs": "agree"}, "in_rev-vdW-DF2": {"move_off_the_site_Å": 0.02, "height_over_the_clean_face's_outermost_atoms_Å": -4.63, "nearest_neighbours_Å": {"W": [2.8, 2.81, 2.81, 2.81, 2.81, 2.81, 2.82, 2.82, 3.15, 3.15, 3.15, 3.18, 3.18, 3.18]}, "bader_charge_e": -0.01, "largest_move_of_a_film_atom_Å": 0.09, "it_and_its_neighbours_Å": "Sn 0.00 0.00 -4.63; W 2.28 0.00 -3.01; W -2.28 0.00 -6.26; W 0.01 -2.29 -6.26; W 0.01 2.29 -6.26; W 0.03 2.30 -3.01; W 0.03 -2.30 -3.01; W -2.31 0.00 -3.01; W 2.30 0.00 -6.26; W -0.03 0.00 -1.48; W -2.22 -2.24 -4.63; W -2.22 2.24 -4.63; W 2.25 -2.24 -4.63; W 2.25 2.24 -4.63; W 0.01 0.00 -7.81"}}], "run_times": ["rev-vdW-DF2 single points on a crystal at several volumes in VASP, 2 runs (1 to 2 atoms): 403 to 444 s each on 16 vCPUs (AMD EPYC).", "RPBE single points on a crystal at several volumes in VASP, 2 runs (1 to 2 atoms): 21 to 39 s each on 16 vCPUs (AMD EPYC, Intel Xeon).", "BEEF-vdW single points on a crystal at several volumes in VASP, 2 runs (1 to 2 atoms): 228 to 406 s each on 16 vCPUs (Intel Xeon).", "r²SCAN+rVV10 single points on a crystal at several volumes in VASP, 2 runs (1 to 2 atoms): 94 to 303 s each on 16 vCPUs (AMD EPYC).", "a search with the learned potential PET-MAD, 5 runs (56 atoms): 39 to 100 s each on 16 vCPUs (AMD EPYC, Intel Xeon).", "rev-vdW-DF2 relaxation of a slab in VASP, with the learned potential PET-MAD choosing the steps, 6 runs (56 atoms): 1,125 to 2,569 s each on 16 vCPUs (AMD EPYC).", "rev-vdW-DF2 single point on a slab in VASP, with Bader's charges by critic2, 5 runs (56 atoms): 735 to 1,114 s each on 16 vCPUs (AMD EPYC).", "RPBE, BEEF-vdW and r²SCAN+rVV10 single points on a slab in VASP, 5 runs (56 atoms): 2,679 to 7,060 s each on 16 vCPUs (AMD EPYC, Intel Xeon).", "rev-vdW-DF2 test for spin in VASP, 5 runs (56 atoms): 2,403 to 10,865 s each on 16 vCPUs (AMD EPYC)."]}